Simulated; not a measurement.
{"material": "amorphous C₅₁H₂₈Si₂₁ at 2.037 g/cm³", "nominal_atomic_percent": {"C": 51.0, "H": 28.0, "Si": 21.0}, "how_its_cells_were_made": "Learned potentials (NEPs) cooled 6 melts of about 123 atoms (starting temperature 3800 to 4000 K) at 8.3 to 8.8 K/ps, at the stated density. Of several coolings of each, the amorphous one of lowest energy was annealed by the learned potential PET-MAD. The amorphous ones were 5 from NEP89. VASP, in r²SCAN+rVV10 without spin, then relaxed each glass's atoms at 0 K. Springs hindered gas molecules from forming while it was hot. The density is an input. So fast a quench leaves far more dangling bonds than a real film has, and the composition may really crystallise or unmix.", "caution": "Some of these results are doubtful; see the notes after them.", "remarks": ["Some of these results are doubtful; see the notes after them."], "cell": "Number 3 of 5. One cell's values scatter about the glass's.", "atoms_in_the_cell": {"C": 63, "H": 34, "Si": 26}, "structure": {"method": "A learned potential's quench, last relaxed in r²SCAN+rVV10 by our DFT code.", "cubic_cell_side_angstrom": 10.743, "positions_angstrom": {"C": [[8.79, 1.09, 0.91], [3.24, 6.28, 7.43], [5.82, 7.17, 10.61], [1.9, 1.93, 2.4], [0.08, 5.85, 6.08], [7.12, 5.07, 8.51], [6.68, 8.47, 2.85], [8.36, 6.22, 1.02], [4.35, 10.53, 1.22], [10.23, 1.26, 0.63], [2.22, 0.37, 10.26], [4.16, 2.04, 8.39], [6.58, 1.1, 2.25], [4.96, 10.68, 4.25], [7.54, 9.23, 10.48], [9.18, 7.28, 4.91], [6.24, 1.28, 9.93], [3.89, 10.67, 5.16], [2.03, 3.35, 10.53], [9.96, 7.03, 3.77], [2.23, 5.22, 5.28], [0.31, 5.25, 7.31], [9.66, 6.7, 6.13], [2.71, 8.01, 0.14], [10.22, 5.9, 8.37], [1.57, 9.78, 2.24], [10.2, 4.12, 1.41], [5.49, 5.21, 1.69], [7.16, 8.05, 7.57], [0.39, 6.13, 9.72], [3.43, 5.83, 8.95], [7.18, 4.51, 7.14], [8.52, 7.84, 8.04], [8.79, 0.12, 8.63], [6.86, 3.03, 7.22], [7.91, 0.85, 7.66], [2.9, 3.08, 2.48], [4.07, 5.25, 1.19], [1.6, 8.32, 7.96], [1.46, 4.37, 7.65], [0.95, 5.82, 4.94], [2.59, 4.93, 6.74], [3.07, 4.86, 4.29], [8.07, 1.34, 2.06], [2.64, 7.67, 7.09], [8.06, 2.19, 7.5], [3.12, 8.42, 6.03], [6.52, 4.44, 9.55], [9.41, 6.94, 7.52], [0.47, 6.37, 3.7], [0.68, 9.83, 4.67], [4.69, 9.52, 8.99], [1.14, 10.41, 3.37], [6.59, 0.32, 7.21], [2.91, 9.84, 5.7], [7.72, 4.35, 3.63], [1.54, 10.62, 5.69], [6.64, 8.04, 6.3], [10.59, 9.03, 10.26], [1.45, 1.1, 3.6], [1.19, 2.79, 7.86], [1.65, 1.22, 4.94], [1.14, 6.38, 2.31]], "H": [[8.95, 2.7, 7.88], [7.57, 6.04, 8.67], [9.63, 7.5, 2.85], [5.56, 8.12, 6.24], [4.14, 4.99, 8.86], [2.01, 2.14, 5.39], [3.64, 0.96, 5.43], [9.42, 5.21, 8.72], [5.75, 6.05, 4.39], [1.04, 10.7, 6.66], [6.65, 10.03, 6.93], [9.74, 0.66, 8.7], [0.62, 8.28, 7.45], [1.05, 2.26, 6.93], [8.11, 9.81, 4.82], [8.18, 4.92, 4.45], [3.38, 7.89, 2.78], [3.44, 4.24, 6.72], [6.28, 2.69, 6.36], [3.9, 7.96, 5.43], [10.24, 8.67, 0.5], [4.24, 6.31, 6.99], [5.86, 7.74, 3.01], [8.17, 4.69, 6.7], [6.47, 5.06, 6.5], [0.23, 2.74, 8.38], [8.62, 1.68, 2.94], [4.16, 9.08, 8.13], [10.37, 10.06, 4.84], [0.82, 8.75, 4.74], [3.96, 2.3, 7.35], [6.27, 0.84, 6.31], [7.8, 3.29, 3.89], [1.82, 9.4, 8.01]], "Si": [[2.6, 5.06, 2.47], [5.64, 10.09, 2.64], [10.39, 5.81, 0.73], [7.64, 8.39, 4.69], [3.65, 3.37, 0.79], [4.01, 6.65, 10.56], [2.57, 0.41, 1.43], [0.58, 2.7, 1.08], [1.2, 7.84, 9.72], [5.32, 1.4, 0.78], [5.27, 0.47, 8.55], [8.97, 9.09, 9.3], [3.54, 9.68, 10.44], [6.67, 5.55, 0.27], [5.95, 4.92, 3.41], [0.45, 10.74, 10.63], [5.89, 2.82, 8.9], [2.43, 2.03, 9.22], [6.22, 8.45, 9.32], [7.22, 7.9, 1.07], [1.84, 4.9, 9.44], [8.71, 4.72, 2.11], [4.18, 3.42, 3.87], [7.79, 0.35, 10.28], [5.66, 1.53, 3.88], [2.14, 8.01, 1.94]]}}, "density": {"method": "It's an input.", "g_per_cm3": 2.04}, "pressure": {"method": "The static pressure at that density, in r²SCAN+rVV10 by our DFT code.", "known_error": "It was within 1.5 GPa of VASP's in 19 films. It depends on the quench, and isn't a prediction of a deposited film's stress.", "gpa": -3.8}, "thermal_conductivity": {"method": "Calculated by the harmonic theory of Allen and Feldman, in r²SCAN+rVV10 without spin, by our plane-wave PAW DFT code. That relaxed the cell's atoms again at its volume, to 0.003 eV/Å, and found its force constants by perturbation theory, at 500 eV and the k-point (¼, ¼, ¼). They were interpolated to 4×4×4 wavevectors. The long-ranged forces of the Born charges are left out in this cell, where the filled and empty levels at that k-point, which may be a defect's, lie within 0.5 eV, and the levels there are smeared by 0.05 eV. A mode's diffusivity sums its couplings to the others by the heat flux, and we gave that sum's delta function a Gaussian's standard deviation of 2 meV, which is four spacings of the lower half of the modes. The modes have Bose–Einstein statistics, and the structure is frozen at every temperature. Anharmonicity, the long free paths of sound waves, any electrons' heat and a film's interfaces are left out.", "known_error": "It failed its check, and can read far too low. For 17 films of silicon nitride, silicon and carbon at room temperature, it gave a median 0.7 of the measured value, and 0.4 to 1.0 for eight in ten. It told them apart no better than one constant does. Hydrogenated silicon came out at a third of the measured value, and a bulk diamond-like carbon at under a tenth. Three carbon films read 0.8 to 1.5 at room temperature, and 0.4 to 0.9 at 100 K.", "cautions": ["Some of these results are doubtful; see the notes after them."], "at_300_k_w_per_m_k": 0.759, "along_x_y_and_z_at_300_k_w_per_m_k": [0.792, 0.801, 0.685], "by_temperature_w_per_m_k": {"100 K": 0.33, "150 K": 0.497, "200 K": 0.616, "250 K": 0.7, "300 K": 0.759, "400 K": 0.835, "500 K": 0.878, "600 K": 0.905}, "notes_on_the_results": {"cautions": ["In this cell, halving or doubling the Gaussian changes the value at 100 K by 16%."]}}, "notes_on_the_results": {"caution": ["Some or all of this glass's cells have partly unmixed, into domains about as wide as a cell. So the values can depend on the cell's size, and needn't be a uniform glass's."], "remarks": ["1 of the 6 melts ended with crystallites or stacked layers, and is left out."]}, "run_times": ["r²SCAN+rVV10 relaxation, perturbation theory and Allen–Feldman sums in our DFT code (123 atoms): 598 s on 16 vCPUs (AMD EPYC)."]}